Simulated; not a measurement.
{"material": "AlN with Mg on 16.7% of the cation sites and V on 8.33% of the cation sites, stress-free", "wanted": "its permittivity, stiffness and piezoelectric constants", "series": ["AlN with 8 Mg on cation sites and 4 X on cation sites, in a cell of 48 formula units, stress-free: the element X changes", "AlN with 2n Mg on cation sites and n V on cation sites, in a cell of 48 formula units, stress-free: the number n changes", "AlN with 8 X on cation sites and 4 V on cation sites, in a cell of 48 formula units, stress-free: the element X changes"], "method": "Plane-wave PAW DFT in our DFT code, at 0 K, in a neutral periodic cell of 48 formula units, Al36Mg8V4N48, with a smooth cutoff centred at 570 eV (510 in HSE06). Structures were searched with the learned potential PET-MAD, and relaxed on the forces of r²SCAN+rVV10. The cations are in one fixed quasi-random arrangement. The cell's a and c are relaxed, and it keeps its hexagonal shape. Values in r²SCAN, PBEsol, LDA and HSE06 are each relaxed again in that functional, on its own lattice. Gaps are between the last filled and the first empty level on four k-points that include Γ, after a search for lower electronic states. Optical permittivities and Born charges are by perturbation theory, on k-points that our DFT code refines. The ions' harmonic response, the stiffness and the Berry phases are by finite differences on the k-point (¼, ¼, ¼), and in HSE06 on those four points.", "definitions": "Permittivities are relative and at fixed strain, stiffnesses are at fixed field, and piezoelectric constants are the proper ones. All are those of one domain, with no part from moving walls, hopping defects or a change of phase. Axis 3 is c, from a cation to the anion that it bonds along c, and the tensors are averaged about it. d33f = e33/C33 and e31f = e31 − e33·C13/C33 are a clamped film's, kt² = e33²/(e33² + ε₀·ε33·C33), and the sound speed is the longitudinal one at open circuit. The effective polar frequency is that at which one vibration with all the Born charges' strength would give the ions' part of the permittivity. The shifts are means along axis 3, for a field or a strain along it, and linearity is tested only there. Coordinations are Hoppe's effective ones.", "known_errors": ["Mean errors of r²SCAN+rVV10 against measurements at room temperature, with marks that were set beforehand: undoped wurtzites' stiffness, 5% on 15 values (mark 10%); undoped wurtzites' piezoelectric constants, 17% on 6 values (mark 20%); undoped wurtzites' static permittivity, 8% on 5 values (mark 15%); AlScN's stiffness, 5% on 14 values (mark 10%) and 8% on 6 changes with doping (mark 50%); AlScN's piezoelectric constants e, 10% on 11 values (mark 20%) and 22% on 2 changes with doping (mark 50%); AlScN's piezoelectric constants d, 13% on 7 values (mark 30%); d33 in wurtzite alloys other than AlScN, 57% on 4 values (mark 30%), which misses; their gain in d33, 37% on 6 changes with doping (mark 50%); AlN alloys' coupling, 36% on 7 values (mark 30%) and 65% on 2 changes with doping (mark 50%), which misses; AlN alloys' sound speed, 6% on 5 values (mark 7%) and 20% on 3 changes with doping (mark 50%); AlN alloys' static permittivity, 19% on 8 values (mark 20%); wurtzites' optical permittivity, 12% on 11 values (mark 10%) and 37% on 5 changes with doping (mark 50%), which misses.", "For AlN and its alloys alone, the sizes were off by these amounts: static permittivity −35 to +15% (9 values); constants e −13 to +24% (14 values); constants d −22 to +28% (9 values); coupling −4 to +94% (7 values); stiffness −16 to +14% (19 values); optical permittivity −6 to −3% (3 values).", "Most alloys' measured values are films' or resonators', and laboratories differ by up to about half, so that error may not all be the method's. Strained films, GaN's piezoelectric constants and hosts other than AlN, GaN and ZnO weren't checked against measurements.", "Against denser k-meshes, in three alloys, the semilocal permittivities, stiffnesses and e33 moved by 0.2% at most, and the shears' e by under 2%.", "In 8 polar cells VASP, along our DFT code's patterns of shifts, differed on average by 12.6% in the ions' part of ε33, 1.2% in e33 and 0.3% in C33.", "In 12 nitride alloys, the standard deviation between two or three quasi-random arrangements was 0 to 8% in e33, 1 to 12% in d33f and 0 to 5% in ε33."], "phases": {"wurtzite": {"static_permittivity_33": {"r²SCAN+rVV10": 10.94, "r²SCAN": 10.98, "PBEsol": 11.9, "LDA": 11.61, "HSE06": 10.82}, "static_permittivity_11": {"r²SCAN+rVV10": 9.21, "r²SCAN": 9.25, "PBEsol": 9.91, "LDA": 9.68, "HSE06": 9.1}, "optical_permittivity_33": {"r²SCAN+rVV10": 5.16, "r²SCAN": 5.13, "PBEsol": 5.71, "LDA": 5.64, "HSE06": 4.82}, "optical_permittivity_11": {"r²SCAN+rVV10": 4.89, "r²SCAN": 4.87, "PBEsol": 5.37, "LDA": 5.3, "HSE06": 4.62}, "e33_C_per_m2": {"r²SCAN+rVV10": 1.62, "r²SCAN": 1.56, "PBEsol": 1.71, "LDA": 1.8, "HSE06": 1.57}, "e31_C_per_m2": {"r²SCAN+rVV10": -0.54, "r²SCAN": -0.52, "PBEsol": -0.58, "LDA": -0.61, "HSE06": -0.52}, "e15_C_per_m2": {"r²SCAN+rVV10": -0.24, "r²SCAN": -0.23, "PBEsol": -0.27, "LDA": -0.29, "HSE06": -0.24}, "d33_pm_per_V": {"r²SCAN+rVV10": 7.6, "r²SCAN": 7.2, "PBEsol": 9.1, "LDA": 9.3, "HSE06": 7.3}, "d31_pm_per_V": {"r²SCAN+rVV10": -2.9, "r²SCAN": -2.7, "PBEsol": -3.5, "LDA": -3.6, "HSE06": -2.8}, "d15_pm_per_V": {"r²SCAN+rVV10": -2.4, "r²SCAN": -2.2, "PBEsol": -2.9, "LDA": -3.0, "HSE06": -2.3}, "d33f_pm_per_V": {"r²SCAN+rVV10": 5.41, "r²SCAN": 5.21, "PBEsol": 6.28, "LDA": 6.32, "HSE06": 5.24}, "e31f_C_per_m2": {"r²SCAN+rVV10": -1.15, "r²SCAN": -1.08, "PBEsol": -1.27, "LDA": -1.35, "HSE06": -1.1}, "thickness_coupling_kt2_percent": {"r²SCAN+rVV10": 8.3, "r²SCAN": 7.7, "PBEsol": 9.3, "LDA": 9.9, "HSE06": 7.9}, "C33_GPa": {"r²SCAN+rVV10": 299, "r²SCAN": 299, "PBEsol": 273, "LDA": 284, "HSE06": 299}, "C11_GPa": {"r²SCAN+rVV10": 345, "r²SCAN": 343, "PBEsol": 320, "LDA": 336, "HSE06": 345}, "C12_GPa": {"r²SCAN+rVV10": 134, "r²SCAN": 131, "PBEsol": 130, "LDA": 138, "HSE06": 133}, "C13_GPa": {"r²SCAN+rVV10": 111, "r²SCAN": 108, "PBEsol": 110, "LDA": 117, "HSE06": 111}, "C44_GPa": {"r²SCAN+rVV10": 104, "r²SCAN": 104, "PBEsol": 94, "LDA": 98, "HSE06": 104}, "sound_speed_along_c_km_per_s": {"r²SCAN+rVV10": 9.97, "r²SCAN": 9.96, "PBEsol": 9.61, "LDA": 9.72, "HSE06": 9.95}, "gap_eV": {"r²SCAN+rVV10": 1.03, "r²SCAN": 1.04, "PBEsol": 0.85, "LDA": 0.83, "HSE06": 2.14}, "lattice_constants_A": {"r²SCAN+rVV10": [3.154, 5.005], "r²SCAN": [3.158, 5.014], "PBEsol": [3.163, 5.012], "LDA": [3.137, 4.969], "HSE06": [3.154, 5.003]}, "what_explains_them_in_r²SCAN+rVV10": {"c_over_a": 1.587, "mean_u": 0.3833, "least_and_most_buckling_of_a_column_A": [0.4, 0.71], "volume_per_cation_site_A3": 21.56, "density_g_per_cm3": 3.276, "by_element": {"Al": {"coordination": 3.9, "bond_A": 1.889, "bader_charge_e": 2.5, "born_charge_11_33_e": [2.63, 2.76], "shift_against_N_pm_per_MV_per_cm": 0.25, "shift_against_N_pm_per_percent_of_strain": 0.95}, "Mg": {"coordination": 3.9, "bond_A": 2.036, "bader_charge_e": 1.7, "born_charge_11_33_e": [1.83, 2.06], "shift_against_N_pm_per_MV_per_cm": 0.28, "shift_against_N_pm_per_percent_of_strain": 1.54}, "V": {"coordination": 3.9, "bond_A": 1.818, "bader_charge_e": 2.0, "born_charge_11_33_e": [3.12, 3.53], "shift_against_N_pm_per_MV_per_cm": 0.17, "shift_against_N_pm_per_percent_of_strain": 1.12}, "N": {"coordination": 3.8, "bond_A": 1.898, "bader_charge_e": -2.32, "born_charge_11_33_e": [-2.54, -2.71]}}, "largest_shear_stress_that_the_held_shape_leaves_GPa": 0.4, "effective_polar_frequency_11_33_per_cm": [620, 568], "ions'_part_of_the_permittivity_33": {"linear": 5.78, "between fields of ±1 MV/cm": 5.77}, "with_the_ions_clamped": {"e33_C_per_m2": -0.51, "C33_GPa": 427}, "ions'_part_of_e33_C_per_m2": {"linear": 2.12, "between strains of ±0.5%": 2.13}}}}, "changes": {"from": "AlN, stress-free", "the wurtzite phase's static permittivity along c": {"r²SCAN+rVV10": 1.79, "r²SCAN": 1.81, "PBEsol": 2.11, "LDA": 2.08, "HSE06": 1.67, "methods_agree_on_the_sign": "yes"}, "the wurtzite phase's e33, in C/m²": {"r²SCAN+rVV10": 0.11, "r²SCAN": 0.1, "PBEsol": 0.12, "LDA": 0.16, "HSE06": 0.04, "methods_agree_on_the_sign": "yes"}, "the wurtzite phase's d33 with its plane clamped, in pm/V": {"r²SCAN+rVV10": 1.49, "r²SCAN": 1.4, "PBEsol": 1.8, "LDA": 1.89, "HSE06": 1.22, "methods_agree_on_the_sign": "yes"}, "the wurtzite phase's thickness coupling kt², in %": {"r²SCAN+rVV10": 1.5, "r²SCAN": 1.3, "PBEsol": 1.7, "LDA": 2.0, "HSE06": 0.8, "methods_agree_on_the_sign": "yes"}, "the wurtzite phase's C33, in GPa": {"r²SCAN+rVV10": -85, "r²SCAN": -85, "PBEsol": -81, "LDA": -87, "HSE06": -82, "methods_agree_on_the_sign": "yes"}}, "r²SCAN+rVV10_structure_of_the_wurtzite_phase": {"cell_A": [[9.462, 0.0, 0.0], [0.0, 10.926, 0.0], [0.0, 0.0, 10.011]], "fractional_positions": {"Al": "0.9993 0.9999 0.9986; 0.1608 0.2515 0.9982; 0.9983 0.1639 0.2480; 0.1584 0.4131 0.2522; 0.9983 0.0003 0.5002; 0.1626 0.2511 0.4950; 0.9956 0.1655 0.7521; 0.1598 0.4182 0.7547; 0.9977 0.5000 0.0004; 0.0019 0.6598 0.2544; 0.1670 0.9229 0.2558; 0.9962 0.4955 0.5025; 0.1601 0.7531 0.4979; 0.9948 0.6629 0.7520; 0.1623 0.9233 0.7575; 0.3339 0.1699 0.2561; 0.5011 0.4124 0.2558; 0.5015 0.2486 0.4930; 0.3326 0.4975 0.9991; 0.5052 0.7509 0.9898; 0.5014 0.9259 0.2574; 0.5033 0.7529 0.4967; 0.5031 0.9197 0.7533; 0.8306 0.2467 0.9998; 0.6680 0.1639 0.2526; 0.6700 0.9986 0.4999; 0.8341 0.2494 0.4996; 0.6718 0.1629 0.7509; 0.8336 0.4151 0.7510; 0.6680 0.5023 0.9939; 0.8365 0.7502 0.9927; 0.8328 0.9221 0.2531; 0.6725 0.4927 0.5049; 0.8389 0.7530 0.5000; 0.6732 0.6649 0.7511; 0.8352 0.9169 0.7529", "Mg": "0.1607 0.7530 0.9932; 0.3341 0.0001 0.9993; 0.5060 0.2523 0.0007; 0.3326 0.0022 0.4925; 0.5035 0.4167 0.7552; 0.3310 0.4951 0.4941; 0.6689 0.9999 0.9985; 0.8381 0.4115 0.2489", "V": "0.3317 0.1680 0.7448; 0.3320 0.6687 0.2513; 0.3328 0.6672 0.7504; 0.6680 0.6680 0.2482", "N": "0.0006 0.9963 0.1914; 0.1671 0.2494 0.1877; 0.9993 0.1644 0.4397; 0.1523 0.4126 0.4376; 0.9988 0.0016 0.6893; 0.1656 0.2524 0.6903; 0.9997 0.1685 0.9403; 0.1658 0.4180 0.9428; 0.0107 0.5056 0.1861; 0.1747 0.7462 0.2049; 0.9992 0.6636 0.4433; 0.1531 0.9110 0.4415; 0.0002 0.4992 0.6930; 0.1691 0.7495 0.6933; 0.9891 0.6586 0.9369; 0.1568 0.9237 0.9377; 0.3338 0.0022 0.2089; 0.5010 0.2500 0.2055; 0.3301 0.1811 0.4424; 0.5130 0.4148 0.4423; 0.3327 0.0042 0.7028; 0.4959 0.2368 0.6878; 0.3228 0.1783 0.9186; 0.5000 0.4308 0.9574; 0.3310 0.5069 0.1997; 0.4980 0.7484 0.1910; 0.3335 0.6784 0.4302; 0.5124 0.9099 0.4430; 0.3188 0.5151 0.7007; 0.4980 0.7440 0.6871; 0.3416 0.6613 0.9302; 0.5002 0.9048 0.9338; 0.6667 0.9974 0.2041; 0.8329 0.2367 0.1877; 0.6691 0.1642 0.4453; 0.8339 0.4150 0.4511; 0.6689 0.9963 0.6900; 0.8351 0.2500 0.6896; 0.6764 0.1711 0.9308; 0.8328 0.4163 0.9449; 0.6578 0.5169 0.1930; 0.8315 0.7457 0.1942; 0.6689 0.6646 0.4314; 0.8353 0.9147 0.4419; 0.6780 0.5064 0.6905; 0.8338 0.7507 0.6878; 0.6697 0.6680 0.9413; 0.8449 0.9094 0.9387"}}, "run_times": ["one phase's search with PET-MAD, and its r²SCAN+rVV10 relaxations in our DFT code, 2 runs (96 atoms): 121 to 202 s each on 8 vCPUs (AMD EPYC, Intel Xeon).", "r²SCAN+rVV10 relaxations and responses to fields and strains, for 1 phase, in our DFT code (96 atoms): 638 s on 16 vCPUs (AMD EPYC).", "the phases relaxed again in r²SCAN, in our DFT code, with steps from PET-MAD (96 atoms): 35 s on 8 vCPUs (AMD EPYC).", "r²SCAN relaxations and responses to fields and strains, for 1 phase, in our DFT code (96 atoms): 974 s on 16 vCPUs (AMD EPYC 9755).", "the phases relaxed again in PBEsol, in our DFT code, with steps from PET-MAD (96 atoms): 97 s on 8 vCPUs (Intel Xeon).", "PBEsol relaxations and responses to fields and strains, for 1 phase, in our DFT code (96 atoms): 430 s on 16 vCPUs (Intel Xeon).", "the phases relaxed again in LDA, in our DFT code, with steps from PET-MAD (96 atoms): 40 s on 8 vCPUs (Intel Xeon).", "LDA relaxations and responses to fields and strains, for 1 phase, in our DFT code (96 atoms): 524 s on 16 vCPUs (Intel Xeon).", "HSE06 relaxations and responses to fields and strains, for 1 phase, in our DFT code (96 atoms): 10,463 s on 16 vCPUs (AMD EPYC 9755)."]}